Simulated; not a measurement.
{"formula": "YAlB4", "space_group": "Pbam", "property": "plasma frequency and Fermi velocity", "method": {"name": "r²SCAN", "program": "The DFT code and BoltzTraP2 26.3.1", "known_error": "In our tests on 28 metals, its plasma frequencies missed the measured ones by 13% in the median and were mostly too high, most of all in the magnets Fe and FeSn, at 1.7 and 2.6 times the measured."}, "notes": ["BoltzTraP2 interpolated the bands from 6944 irreducible k-points. The sums over the Fermi surface are at 300 K, without spin–orbit coupling. The plasma frequency is Drude's, unscreened. All electrons are taken to have one mean free path λ, which isn't calculated. Correlations that make electrons heavier are left out."], "structure": {"cell": {"a": 5.952, "b": 11.533, "c": 3.565}, "sites": [["Y", "4g", 0.1285, 0.1502, 0], ["Al", "4g", 0.1372, 0.4103, 0], ["B", "4h", 0.0266, 0.6922, 0.5], ["B", "4h", 0.1131, 0.5467, 0.5], ["B", "4h", 0.134, 0.9692, 0.5], ["B", "4h", 0.211, 0.8129, 0.5]], "relaxed_in": "r²SCAN", "starting_structure": "a calculated one from the Alexandria database"}, "values": {"plasma_frequency_eV": 4.02, "rms_fermi_velocity_1e5_m_per_s": 7.44, "resistivity_times_mean_free_path_1e-16_ohm_m2": 24.2, "lowest_plasma_frequency_eV": 3.19, "highest_plasma_frequency_eV": 5.29, "resistivity_times_mean_free_path_along_best_axis_1e-16_ohm_m2": 14.8, "resistivity_times_mean_free_path_along_worst_axis_1e-16_ohm_m2": 37.8}, "ground_state": {"method": "r²SCAN", "program": "dft", "energy_above_hull_meV_per_atom": 13, "magnetic_order": "none"}, "notes_on_the_results": {"notes": ["The plasma frequency is 5.29 eV along c, 3.22 along b and 3.19 along a, with a root mean square of 4.02. On their own k-mesh, these sums have 0.11 states per eV and atom at the Fermi level.", "The resistivity times λ is 14.8 × 10⁻¹⁶ Ω m² along c, 33.5 along b and 37.8 along a, with a harmonic mean of 24.2."]}, "run_times": {"this_property": ["r²SCAN single point with band energies, 16 runs (24 atoms, 210 k-points): from 9 s (bands at 161 k-points) to 61 s (bands at 1,389 k-points) on 16 vCPUs, summing to 8.7 min.", "BoltzTraP2, band interpolation and Boltzmann transport, 5 runs (24 atoms, 7 bands): from 5 s (390 irreducible k-points) to 37 s (2,556 irreducible k-points) on 4 vCPUs (Intel Xeon), summing to 66 s.", "BoltzTraP2, band interpolation and Boltzmann transport (24 atoms, 7 bands, 6,944 irreducible k-points): 2.5 min on 32 vCPUs (Intel Xeon).", "Together these used 3.7 vCPU-hours."]}}